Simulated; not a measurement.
{"formula": "Mg8In2Sb", "space_group": "C2/m", "property": "Mössbauer parameters", "of": {"nucleus": "121Sb"}, "method": {"name": "r²SCAN", "program": "dft", "known_error": "In our tests its isomer shifts missed 16 measured ones by 0.5 mm/s on average, and its quadrupole couplings missed 83 measured ones of various elements, three of them Sb's, by 10% in the median."}, "notes": ["The parameters are for atoms at rest. Velocities are for the γ ray of 37.13 keV. The coupling is eQVzz, for the ground level's tabulated quadrupole moment Q of −543 mb (Stone, IAEA, INDC(NDS)-0833, 2021).", "The isomer shift is against InSb, from the density at the nucleus by a straight line that is fitted to the measured shifts of 16 sites. In our tests that line put InSb itself at +0.47 mm/s, and not at zero. How well it ranks similar crystals hasn't been tested.", "Spin–orbit coupling is left out, which can move the gradients at and beside In and Sb. In our tests it moved some heavy elements' by next to nothing, and Bi's in Bi₂Se₃ by over half."], "structure": {"cell": {"a": 16.257, "b": 4.453, "c": 7.142, "beta": 105.62}, "sites": [["Mg", "4i", 0.0935, 0, 0.4584], ["Mg", "4i", 0.1816, 0, 0.9147], ["Mg", "4i", 0.3585, 0, 0.8051], ["Mg", "4i", 0.4549, 0, 0.2753], ["In", "4i", 0.2763, 0, 0.3505], ["Sb", "2a", 0, 0, 0]], "relaxed_in": "r²SCAN", "starting_structure": "a calculated one from the Alexandria database"}, "values": {"sites": {"Sb": {"isomer_shift_mm_per_s": -0.97, "quadrupole_coupling_mm_per_s": -1.67, "Vzz_1e21_V_per_m2": 3.81, "asymmetry": 0.36, "Vzz_axis": "at 75° to its shortest bond (to Mg)"}}}, "ground_state": {"method": "r²SCAN", "program": "dft", "energy_above_hull_meV_per_atom": 92, "magnetic_order": "none"}, "notes_on_the_results": {"notes": ["By Löwdin's projections, Sb's valence shell holds 1.90 s and 4.59 p electrons, of which the p orbital along the axis of Vzz holds 1.51 electrons, and the two across it 1.54 each on average. These counts move charge from anions to cations, so they compare only between sites with like neighbours, and to about 0.03 electron. In our tests an imbalance of under 0.2 electron followed the gradient poorly. In a few test crystals an s electron was worth about −19 mm/s of shift, and a p electron +1."]}, "run_times": {"this_property": ["r²SCAN single point with electric field gradients, 2 runs (11 atoms): 12 s (392 k-points) and 20 s (800 k-points) on 16 vCPUs (AMD EPYC).", "r²SCAN single point (11 atoms, 392 k-points): 15 s on 16 vCPUs (AMD EPYC).", "Together these used 13 vCPU-minutes."]}}